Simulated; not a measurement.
{"formula": "Li2Sn(OH)6", "space_group": "P2_1/c", "property": "electric field gradients and quadrupole couplings", "method": {"name": "r²SCAN", "program": "dft", "known_error": "In our tests on 74 crystals, 83 quadrupole couplings of various elements lay typically 10% from the measured ones, and within 25% four times in five, though small ones can be far off."}, "notes": ["The gradients are for atoms at rest. Vzz is the tensor's principal value of largest size. A coupling is the size of eQVzz/h, for the isotope's tabulated quadrupole moment Q (Stone, IAEA, INDC(NDS)-0833, 2021). A site's number counts its element's sites in the structure's order.", "Spin–orbit coupling is left out, which can move the gradients at and beside Sn. In our tests it moved some heavy elements' by next to nothing, and Bi's in Bi₂Se₃ by over half.", "Our tests had no ²H. Where water or a CH₃, NH₃ or NH₄ group turns, a measured coupling is an average, and can be far smaller.", "The remaining notes are on the crystal's structure and ground state.", "The gap in r²SCAN is typically 20 to 30% too narrow, by our tests."], "values": {"sites": {"Li": {"Vzz_1e21_V_per_m2": 0.129, "asymmetry": 0.61, "Vzz_axis": "at 75° to its shortest bond (to O)", "isotope": "7Li", "quadrupole_coupling_size_MHz": 0.124, "highest_NQR_line_MHz": 0.066}, "Sn": {"Vzz_1e21_V_per_m2": 3.48, "asymmetry": 0.36}, "O1": {"Vzz_1e21_V_per_m2": 11.2, "asymmetry": 0.76, "isotope": "17O", "quadrupole_coupling_size_MHz": 6.91, "highest_NQR_line_MHz": 1.9}, "O2": {"Vzz_1e21_V_per_m2": 10.1, "asymmetry": 0.7, "isotope": "17O", "quadrupole_coupling_size_MHz": 6.23, "highest_NQR_line_MHz": 1.73}, "O3": {"Vzz_1e21_V_per_m2": 10.5, "asymmetry": 0.8, "isotope": "17O", "quadrupole_coupling_size_MHz": 6.49, "highest_NQR_line_MHz": 1.77}, "H1": {"Vzz_1e21_V_per_m2": 3.9, "asymmetry": 0.06, "isotope": "2H", "quadrupole_coupling_size_MHz": 0.269, "highest_NQR_line_MHz": 0.206}, "H2": {"Vzz_1e21_V_per_m2": 3.55, "asymmetry": 0.03, "isotope": "2H", "quadrupole_coupling_size_MHz": 0.246, "highest_NQR_line_MHz": 0.186}, "H3": {"Vzz_1e21_V_per_m2": 3.48, "asymmetry": 0.07, "isotope": "2H", "quadrupole_coupling_size_MHz": 0.241, "highest_NQR_line_MHz": 0.185}}}, "structure": {"cell": {"a": 5.147, "b": 5.412, "c": 9.969, "beta": 113.88}, "sites": [["Li", "4e", 0.4434, 0.2438, 0.8447], ["Sn", "2a", 0, 0, 0], ["O", "4e", 0.0884, 0.2409, 0.8649], ["O", "4e", 0.2393, 0.7288, 0.9532], ["O", "4e", 0.387, 0.0911, 0.1645], ["H", "4e", 0.0565, 0.7425, 0.7349], ["H", "4e", 0.1575, 0.5627, 0.9314], ["H", "4e", 0.5003, 0.18, 0.1213]], "relaxed_in": "r²SCAN", "starting_structure": "a measured one from the Crystallography Open Database"}, "ground_state": {"method": "r²SCAN", "program": "dft", "energy_above_hull_meV_per_atom": 0, "magnetic_order": "none"}, "run_times": {"this_property": ["r²SCAN single point with electric field gradients (30 atoms, 168 k-points): 6 s on 16 vCPUs (AMD EPYC)."]}}